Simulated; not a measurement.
{"film": "amorphous Ga₂O₃", "defect": "one F in place of an O", "series": "F atoms in place of O in amorphous Ga₂O₃, from site to site", "method": "Plane-wave PAW DFT in our DFT code, at the one k-point (¼, ¼, ¼) and at the film's own fixed lattice. r²SCAN found the structures, with the middle of a smooth cutoff at 330 eV in the searches and then at 540 eV. HSE06, DD-PBE0 and HISS are single points at those structures, at 510 eV. DD-PBE0 has 1/ε∞ = 0.307 of exact exchange, by the film's calculated ε∞, and HISS is a double range-separated hybrid. An even number of electrons was relaxed without spin, and then tested for a lower magnetic state in r²SCAN, but not in the hybrids. \"HSE06, relaxed\" is no single point, but has each structure converged again in HSE06. At each charge DFT relaxed starting structures about the site. Where a first round of those gave a form of the wanted sort, with an even number of electrons, a learned potential proposed more. The lowest form of that sort was taken, which needn't be the lowest in the cell. Where hops were searched, it then settled, step by step, into any lower minimum that it reaches with its charge kept, either over less than 0.2 eV or, if that minimum is no hop away, by a way no higher than its lowest hop. The film wasn't annealed about it. At +1 it's the ion F⁻ at the chosen O's site, or within 2.5 Å of it. At −1, r²SCAN searched for a form that traps two further electrons on metals, of which one lies within 4.2 Å of that site or of the ion. Where there is none, or the level (+1/−1) lies over the conduction edge, it's a shallow donor as far as this search shows, and any such trap is at most metastable. Its starts had the ion at or beside its site, so that form and level are for an ion that has had no time to diffuse away. Parting into a neutral vacancy and a distant ion is often lower, and is estimated apart, where both were calculated. That adds the vacancy's formation energy to that of the added ion that is its cell's lowest in r²SCAN, with no interaction or barrier. Charge 0 wasn't searched, since all three traps of one electron that we tested gave it to the band in a larger cell. A formation energy has the Fermi level at the same method's conduction edge, counts F from ½F₂ and O from ½O₂ at rest, and has Kumagai and Oba's correction for a charge's images. A level (q/q′) is the Fermi level at which those charges' lowest forms tie. Unless they say otherwise, levels are counted from the same method's conduction edge in the perfect cell, with its atoms at rest, so a positive one is in the band. The valence edge is that cell's highest filled level, and a level under it means that the holes would rather be in the band. Two charges' forms may lie at different places, and what is calculated from both then includes the energy of that move. The edges are from a 2×2×2 mesh through Γ. Electrons that spread over more than a quarter of the atoms are the band's, and give no value. Atoms' charges and spins, lengths and harmonic wavenumbers are r²SCAN's, the last with all but the defect's own atoms held. A free energy adds the ideal gases, those atoms' modes and an O₂'s spin states, less the chosen O's three modes for each O of the film that those atoms include or replace, and no other change in the film's vibrations or edges. To see whether the glass itself had relaxed, each of r²SCAN's forms was undone and relaxed, which can miss a gain. A form one hop away wasn't, and may include one. It's the end of a hop that was recorded, and others may end lower. In, Ga and Zn count as bonded to O, F or N within 2.65, 2.35 and 2.5 Å, and to Cl within 0.35 more. Two anions are bonded within 2.1 Å, or 2.3 with Cl. A metal's count of O leaves out an added O₂. Its bond to O is broken or made if it passes that length by 0.15 Å on both sides. Coordinates are in Å from the middle of the defect's anions, or from the O that has most of a lone hole, as are a form's distances to the chosen site and to other forms. The film's change leaves out any atom that is added or taken out, with its bonds.", "film's_making": "The film is modelled by 8 cubic, periodic and stoichiometric cells of 180 atoms, with no surface and no hydrogen of their own. A learned potential cooled each from a melt, at 10 K/ps from 1,900 to 700 K, at no pressure. r²SCAN relaxed the cells to zero pressure, though a cube keeps a shear stress of about 1 GPa, and aged them: it put a vacancy (neutral, and +2) or a proton at each O, or a hydride beside each metal atom, relaxed, undid that and relaxed again, and kept any form that was over 0.04 eV lower with no O–O or metal–metal bond. A wider search can still find lower ones. A sputtered or ALD film isn't made so, and its structure may differ.", "known_errors": "At 30 sites of ten such defects in three compositions, r²SCAN's search was repeated with up to twice the starts and other random shakes. Of their 55 forms, 51 kept their energy within 0.05 eV. The other four differed by 0.3 to 0.5 eV (20 to 35% of r²SCAN's mean gap), two each way, so a search can miss a lower form. The two that fell were among the five traps beside F or Cl, so the level (+1/−1) may well be too high, there by 0.15 eV. In cells four times as large, relaxed again in r²SCAN at the lower cutoff and with no new search, 55 formation energies moved by 0.13 eV, and 39 levels by 0.12 (root mean squares; both about 9% of that gap). Those of charged added O, of two holes and of two trapped electrons moved by up to 0.5. At the same structures, 16 r²SCAN levels differed in VASP by 0.04 eV, and 47 formation energies by 0.08 (root mean squares; 3 and 6% of that gap). From each method's conduction edge, 27 two-electron levels of added O, and of N, F or Cl in an O's place, lay on average 0.60 eV higher in r²SCAN than in the RPA with G₀W₀'s edge, and 0.42 higher in HSE06 (20 and 14% of G₀W₀'s gap). DD-PBE0's and HISS's differed from the RPA's by 2 and 4% of it (root mean squares).", "lab_check": "No energy or level of this defect in an amorphous film was compared with a measurement, so those and their trends with composition are unchecked. In crystals, the enthalpies of making ZnF₂ and GaF₃ from their metals' oxides and F₂, with O₂ given off, were compared with measured ones, at 298 K and with r²SCAN's harmonic modes. HSE06's were 2.5% off (0.05 eV for each F; a root mean square), within our bar of 0.2 eV, r²SCAN's and DD-PBE0's 3%, and HISS's 6%. In crystalline In₂O₃ and ZnO, r²SCAN's search found no form that traps further electrons. That agrees with measured films of In₂O₃ and (Mg,Zn)O, in which F is a shallow donor, though most of their F gives no carrier. HSE06's gap of amorphous InGaZnO₄ is 21% under measured ones, and DD-PBE0's and HISS's are 8 to 9% over.", "cell": {"atoms": "Ga72 O108", "side_Å": 12.87, "film's_density_g/cm³": 5.26}, "site": "cell 5, site 136 (Ga3), an O that was chosen at random, apart from its cell's others", "that_O_in_the_perfect_film": {"its_metals_(and_how_many_O_each_has)": "Ga at 1.83 Å (4 O), Ga at 1.91 Å (5 O), Ga at 1.92 Å (5 O)", "Bader_charge_e": -1.31, "electron's_potential_energy_over_the_mean_at_O_eV": -0.3, "atoms_within_3.5_Å_of_it_xyz": "O 0.00 0.00 0.00; Ga 1.36 -1.19 -0.24; Ga -1.71 -0.80 -0.30; Ga 0.53 1.82 -0.26; O -0.87 -2.06 -1.63; O -1.08 2.59 0.17; O -0.12 1.71 -2.31; O -2.69 0.24 1.04; O 2.04 -0.81 -1.95; O 1.46 2.05 1.54; O 2.86 -0.56 0.66; O 0.93 -2.93 0.19; O -2.63 -0.11 -1.79; O 2.21 2.18 -1.09; O -2.41 -2.17 0.81; Ga -2.37 1.96 1.34; Ga -1.46 0.69 -3.02"}, "cell's_gap_eV": {"r²SCAN": 2.28, "HSE06": 3.43, "DD-PBE0": 4.73, "HISS": 4.48, "HSE06, relaxed": 3.5}, "calculated_static_permittivity_in_the_correction": 11.1, "charges": [{"charge": "+1", "starting_structures": "26, of which 1 went to another place or bonding", "it_is": "a fluoride ion", "its_anions": [{"atom": "F", "its_metals_(and_how_many_O_each_has)": "Ga at 1.93 Å (3 O), Ga at 1.93 Å (4 O)", "Bader_charge_e": -0.79}], "from_the_chosen_site_Å": 0.48, "film's_change": {"furthest_move": "Ga by 1.69 Å", "move_over_0.5_Å": "1 Ga and 1 O", "bonds_broken": "1 Ga–O", "bonds_made": "3 Ga–O"}, "atoms_within_3.5_Å_xyz": "F 0.00 0.00 0.00; Ga 0.45 1.83 -0.38; Ga 0.96 -1.57 -0.58; O -0.78 -1.95 -1.38; Ga -2.21 -1.20 -0.55; O 1.30 1.86 1.34; O -1.28 2.31 -0.12; O 2.50 -0.90 0.39; O -0.37 1.35 -2.59; O -2.83 -0.09 0.83; O 1.77 -1.07 -2.22; Ga 2.59 0.56 1.55; O 2.00 1.96 -1.40; Ga -2.57 1.67 1.04; O 0.73 -3.35 -0.09", "its_own_atoms'_wavenumbers_cm⁻¹": [484, 291, 220], "of_which_the_images'_correction_in_r²SCAN_eV": 0.09, "to_add_for_a_free_energy_eV": {"against": "1 bar of F₂ and 0.2 bar of O₂", "100 °C": -0.06}}, {"charge": "−1", "starting_structures": "45, of which 13 shared their charge with a band, or had no bond to hold it", "it_is": "a fluoride ion, with two electrons trapped near it", "its_anions": [{"atom": "F", "its_metals_(and_how_many_O_each_has)": "Ga at 1.84 Å (3 O), Ga at 2.19 Å (4 O)", "Bader_charge_e": -0.79}], "trapped_electrons": {"of_the_highest_filled_level": "Ga with 3 O has 25% (and gains 0.77 e), Ga with 4 O has 16% (and gains 0.45 e)", "closest_of_those_metals": "Ga–Ga at 2.53 Å, against 3.13 in the perfect film"}, "from_the_chosen_site_Å": 2.59, "film's_change": {"furthest_move": "O by 0.75 Å", "move_over_0.5_Å": "2 O and 1 Ga", "bonds_broken": "1 Ga–O", "bonds_made": "1 Ga–O"}, "atoms_within_3.5_Å_xyz": "F 0.00 0.00 0.00; Ga 0.62 -0.61 1.62; Ga 1.96 0.79 -0.56; O 0.77 2.13 -1.01; O 2.33 -0.07 1.10; O -0.30 -2.16 1.46; Ga 0.41 -0.90 -2.62; O 2.10 -0.63 -1.77; Ga -0.18 1.57 -2.65; O 0.14 0.23 3.14; O -2.92 -0.73 1.40; O -2.45 2.37 0.43", "its_own_atoms'_wavenumbers_cm⁻¹": [502, 277, 155], "trapped_electrons'_Kohn–Sham_level_from_the_conduction_edge_eV": {"r²SCAN": -1.7, "HSE06": -2.44, "DD-PBE0": -3.59, "HISS": -3.12, "HSE06, relaxed": -2.44}, "of_which_the_images'_correction_in_r²SCAN_eV": 0.1, "to_add_for_a_free_energy_eV": {"against": "1 bar of F₂ and 0.2 bar of O₂", "100 °C": -0.08}}], "between_the_charges'_forms_in_r²SCAN_Å": {"+1 and −1": 2.2}, "levels_from_the_conduction_edge_eV": {"(+1/−1)": {"r²SCAN": 0.46, "HSE06": 0.13, "DD-PBE0": -0.43, "HISS": -0.35, "HSE06, relaxed": 0.11}}, "stablest_of_these_charges_at_the_conduction_edge,_before_any_hop": {"r²SCAN": "+1", "HSE06": "+1", "DD-PBE0": "−1", "HISS": "−1", "HSE06, relaxed": "+1"}, "those_methods_agree_on_it": false, "formation_energy_of_this_site's_bare_vacancy,_before_any_settling_elsewhere,_by_charge_eV": {"+2": {"HSE06": 5.51, "DD-PBE0": 6.7, "HISS": 6.78, "HSE06, relaxed": 5.55}, "0": {"HSE06": 4.15, "DD-PBE0": 4.24, "HISS": 4.51, "HSE06, relaxed": 4.14}}, "if_it_parts_into_that_vacancy_and_a_distant_ion": {"added_ions_compared_in_this_cell": 2, "formation_energy_of_the_lowest_at_−1_eV": {"r²SCAN": -3.9, "HSE06": -3.91, "DD-PBE0": -4.51, "HISS": -4.53, "HSE06, relaxed": -3.93}, "its_sum_with_the_neutral_vacancy's_eV": {"r²SCAN": 0.48, "HSE06": 0.24, "DD-PBE0": -0.27, "HISS": -0.03, "HSE06, relaxed": 0.21}, "that_sum_over_the_searched_form_at_−1_eV": {"r²SCAN": -0.45, "HSE06": -0.32, "DD-PBE0": -0.24, "HISS": -0.12, "HSE06, relaxed": -0.34}, "level_(+1/−1)_with_that_sum,_from_the_conduction_edge_eV": {"r²SCAN": 0.24, "HSE06": -0.03, "DD-PBE0": -0.55, "HISS": -0.41, "HSE06, relaxed": -0.06}}, "notes": ["At charge +1, this is the form into which it settled while its hops were searched, 0.42 eV under the first search's lowest in r²SCAN. ", "At charge −1 the ion lies 2.6 Å from its site, so that form may be better seen as an added ion near a neutral vacancy.", "In r²SCAN, HSE06 and relaxed HSE06 it's a shallow donor here, unless the ion can leave its site behind, and this form at −1 is at most metastable."], "note_on_the_runs": "A run of rough relaxations has up to four, with the time of all and the steps of the longest.", "run_times": ["rough r²SCAN relaxations of a search, in our DFT code, 37 runs (180 atoms): 119 to 1,854 s each on 4 vCPUs (AMD EPYC, AMD EPYC 9755, Intel Xeon).", "relaxations with a learned potential, and not DFT (180 atoms): 7 s on one shared H100.", "r²SCAN relaxation and single point, in our DFT code, 3 runs (180 atoms): 186 to 926 s each on 8 vCPUs (AMD EPYC, Intel Xeon).", "single points in HSE06, DD-PBE0, HISS, with the search for lower states, in our DFT code, 3 runs (180 atoms): 41 to 50 s each on one H100.", "HSE06 relaxation and single point, in our DFT code, 3 runs (180 atoms): 20 to 32 s each on one H100.", "r²SCAN force constants by finite differences, in our DFT code, 4 runs (180 atoms): 165 to 277 s each on 8 vCPUs (AMD EPYC).", "the molecule F₂ in each method, with its modes, in our DFT code (2 atoms): 117 s on 8 vCPUs (AMD EPYC).", "the molecule O₂ in each method, in our DFT code (2 atoms): 46 s on one H200.", "rough r²SCAN relaxations of a search, in our DFT code (180 atoms): 56 s on 8 vCPUs (AMD EPYC).", "r²SCAN relaxation and single point, in our DFT code (180 atoms): 20 s on one H200.", "single points in HSE06, DD-PBE0, HISS, with the search for lower states, in our DFT code (180 atoms): 40 s on one H200.", "HSE06 relaxation and single point, in our DFT code (180 atoms): 26 s on one H200.", "single points in r²SCAN, HSE06, DD-PBE0, HISS, with the search for lower states, in our DFT code (180 atoms): 137 s on one H200.", "single points in HSE06, with the search for lower states, in our DFT code (180 atoms): 42 s on one H200."]}